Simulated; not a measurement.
{"formula": "PaSe2S", "space_group": "P2_1/m", "property": "band gap", "method": {"name": "HSE06, without phonons or spin–orbit coupling", "program": "dft", "known_error": "In our tests HSE06 left no gap in two magnets that are measured to have one of about 1 eV or more."}, "notes": ["The calculation keeps the crystal's symmetry, so it could miss a gap that needs orbitals or charges to order, or atoms to pair.", "The remaining notes are on the crystal's structure and ground state.", "Few compounds of Pa have been made, so a missing competing phase is likelier than usual."], "caution": "The crystal's structure or ground state is in some doubt; see the notes after the results.", "values": {"band_gap_eV": 0.0, "sizes_of_the_largest_moments_within_atomic_spheres_μB": {"Pa": 0.19}}, "structure": {"cell": {"a": 5.405, "b": 3.978, "c": 9.178, "beta": 98.5}, "sites": [["Pa", "2e", 0.2095, 0.25, 0.3388], ["Se", "2e", 0.0867, 0.25, 0.8283], ["Se", "2e", 0.5793, 0.25, 0.8293], ["S", "2e", 0.7375, 0.25, 0.4511]], "relaxed_in": "r²SCAN+rVV10", "starting_structure": "a guess, made by putting other elements into another crystal's structure, and relaxing or resizing it with learned potentials"}, "ground_state": {"method": "r²SCAN+rVV10", "program": "dft", "energy_above_hull_meV_per_atom": 0, "band_gap_eV": 0.0, "band_gap_with_spin_orbit_eV": 0.0, "magnetic_order": "ferromagnetic", "kind_of_order_is_decided_in_this_method": false}, "notes_on_the_results": {"notes": ["Neither spin has a gap at the Fermi level in HSE06.", "The remaining notes are on the crystal's structure and ground state.", "The magnetic order is undecided, since the lowest states are too close to rank with confidence. DFT often gives a metal weak moments that the real one lacks, so this one's may not be real."]}, "run_times": {"this_property": ["HSE06 single point with band energies, 2 runs (8 atoms, 80 k-points, bands at 14 k-points, spin-polarised): 9.8 to 12 min each on 16 vCPUs (AMD EPYC).", "PBEsol+U single point, 4 runs (8 atoms, 18 k-points, spin-polarised): 12 s to 1.8 min each on 4 vCPUs (Intel Xeon), summing to 2.8 min.", "PBEsol+U search for the lowest filling of the orbitals (8 atoms, 18 k-points, spin-polarised, light settings): 2.0 min on 4 vCPUs (Intel Xeon).", "Together these used 6.2 vCPU-hours."]}}